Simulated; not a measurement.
{"formula": "Ir2CuInB", "space_group": "P4/mmm", "property": "electric field gradients and quadrupole couplings", "method": {"name": "r²SCAN", "program": "dft", "known_error": "These runs use's own PAW data, which differ from the ground state's."}, "notes": ["The gradients are for atoms at rest. Vzz is the tensor's principal value of largest size. A coupling is the size of eQVzz/h, for the isotope's tabulated quadrupole moment Q (Stone, IAEA, INDC(NDS)-0833, 2021).", "Spin–orbit coupling is left out, which can move the gradients at and beside Ir and In. In our tests it moved some heavy elements' by next to nothing, and Bi's in Bi₂Se₃ by over half."], "caution": "Some of these results are doubtful; see the notes after them.", "structure": {"cell": {"a": 4.119, "c": 4.062}, "sites": [["Ir", "2e", 0, 0.5, 0.5], ["Cu", "1a", 0, 0, 0], ["In", "1c", 0.5, 0.5, 0], ["B", "1b", 0, 0, 0.5]], "relaxed_in": "r²SCAN", "starting_structure": "a calculated one from the Alexandria database"}, "values": {"sites": {"Ir": {"Vzz_1e21_V_per_m2": -25.6, "asymmetry": 0.55, "Vzz_axis": "at right angles to c (towards a neighbouring B)", "isotope": "191Ir", "quadrupole_coupling_size_MHz": 505, "highest_NQR_line_MHz": 265}, "Cu": {"Vzz_1e21_V_per_m2": -1.08, "asymmetry": 0.0, "isotope": "63Cu", "quadrupole_coupling_size_MHz": 5.77, "highest_NQR_line_MHz": 2.89}, "In": {"Vzz_1e21_V_per_m2": -7.64, "asymmetry": 0.0, "isotope": "115In", "quadrupole_coupling_size_MHz": 143, "highest_NQR_line_MHz": 23.8}, "B": {"Vzz_1e21_V_per_m2": 1.27, "asymmetry": 0.0, "isotope": "11B", "quadrupole_coupling_size_MHz": 1.24, "highest_NQR_line_MHz": 0.622}}}, "ground_state": {"method": "r²SCAN", "program": "dft", "energy_above_hull_meV_per_atom": 88, "magnetic_order": "none"}, "notes_on_the_results": {"notes": ["By Löwdin's projections in the DFT code, Ir's d orbitals hold 8.05 electrons, and dxy + dx²−y² − (dxz + dyz)/2 − dz² is +0.43, with z along the axis of Vzz. These counts move charge from anions to cations, so they compare only between sites with like neighbours, and to about 0.03 electron. A positive imbalance makes Vzz more positive, but uneven p orbitals, which aren't counted, often outweigh it.", "The gradient at Ir is less sure than the known error says.", "At Cu, In and B, a coarser mesh of k-points may change the gradient by up to a quarter, or by 0.04 × 10²¹ V/m² where it is small."]}, "run_times": {"this_property": ["r²SCAN single point with electric field gradients (5 atoms, 5,488 k-points): 58 s on 4 vCPUs (Intel Xeon).", "r²SCAN single point with electric field gradients on a coarser k-mesh as a check (5 atoms, 2,662 k-points): 25 s on 4 vCPUs (Intel Xeon).", "r²SCAN single point (5 atoms, 1,296 k-points): 21 s on 4 vCPUs (Intel Xeon).", "Together these used 6.9 vCPU-minutes."]}}